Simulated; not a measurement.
{"formula": "Cs2NaLaF6", "space_group": "Fm-3m", "property": "spin–orbit splittings at the band edges", "method": {"name": "r²SCAN with spin–orbit coupling", "program": "dft", "known_error": "In our tests on 11 semiconductors with no atom heavier than tellurium, r²SCAN's split-off energies were typically 5% under the measured ones (in Carrier and Wei, arXiv:cond-mat/0403409), while its gaps are usually too narrow, and its spin splittings have had only one test against measurement (Sakano et al., arXiv:1205.3005)."}, "notes": ["The bands, and so the gap, were made self-consistent with spin–orbit coupling, with no atom moved.", "The crystal has an inversion, which with time reversal keeps every level twofold, so no band's spins are split.", "The remaining notes are on the crystal's structure and ground state.", "The gap of a halide in r²SCAN is typically 25 to 35% too narrow, by our tests."], "values": {"r²SCAN_gap_without_the_coupling_eV": 7.63, "r²SCAN_gap_with_the_coupling_eV": 7.57, "valence_top_at": "L", "conduction_bottom_at": "Γ", "valence_spin_splitting_meV": 0, "valence_spin_splitting_coefficient_α_eV_Å": 0, "conduction_spin_splitting_meV": 0, "conduction_spin_splitting_coefficient_α_eV_Å": 0}, "structure": {"cell": {"a": 9.247}, "sites": [["Cs", "8c", 0.25, 0.25, 0.25], ["Na", "4a", 0, 0, 0], ["La", "4b", 0.5, 0.5, 0.5], ["F", "24e", 0.2492, 0, 0]], "relaxed_in": "r²SCAN", "starting_structure": "a calculated one from the Alexandria database"}, "ground_state": {"method": "r²SCAN", "program": "dft", "energy_above_hull_meV_per_atom": 21, "magnetic_order": "none"}, "notes_on_the_results": {"notes": ["Without the coupling, neither edge is a threefold level that lies clear of the other bands, so no split-off energy is given."]}, "run_times": {"this_property": ["r²SCAN+SOC single point with band energies (10 atoms, 4×4×4 k-mesh, with a search for the band edges over many further k-points): 8 s on 16 vCPUs (Intel Xeon)."]}}